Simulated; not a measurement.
{"material": "amorphous Hf₄₈Al₂₈Si₂₄ oxide", "family": "amorphous high-κ oxides", "design": {"base": "Hf", "second": "Si", "second_percent": 24, "third": "Al", "third_percent": 28, "fourth": null, "fourth_percent": 0, "nitrogen": 0}, "nominal_atomic_percent": {"Al": 9.79, "Hf": 16.78, "O": 65.03, "Si": 8.39}, "method": "One cell of this glass, which learned potentials quenched from the melt and DFT then relaxed. One cell's values scatter about the glass's. Springs kept the hot anions from pairing. So fast a quench leaves more disorder than a real glass has, and the composition may really crystallise or unmix. VASP then calculated the cells in r²SCAN+rVV10 at one k-point, without spin. A cell counts as relaxed if no force is over 0.15 eV/Å. A learned potential proposes how the ions follow a strain or a field, and directions in which it slides are pinned. That can leave one cell's modulus a fifth too high. The moduli are Voigt's averages, an upper bound. Neighbours are counted within 1.32 times the cation's usual distance to its three nearest anions, and their means are over the cations. The mean bond length averages each kind of bond's median. The formation energy is from the elements' crystals and molecules, whose runs had their own cutoff and k-meshes, with no correction. The electrons' responses are plain r²SCAN's. The spectrum is of independent electrons on a finer mesh, with the empty bands raised by HSE06's shift. Tauc's line is fitted where α is 30,000 to 200,000 per cm, and no gap is given where it ends well below the cells' lowest transitions. The index is at 633 nm, from ε∞ in a finite field, with that spectrum's dispersion.", "check_against_measurements": {"summary": "Against measurements on dense films and bulk glasses of oxides and oxynitrides, this method's mean error, and its root-mean-square error in a change, were: density 1% low and 5% (45 cases); Young's modulus 18% low and 21% (29 cases); index 1% high and 3% (34 cases); dielectric constant κ 3% low and 37% (76 cases); Tauc gap 13% low and 23% (31 cases, and 1 with no value). Over amorphous materials of all sorts, they were 1% high and 2% for 50 bond lengths, and 1% high and 13% for 53 coordination numbers. No formation energy or thermal conductivity was compared.", "properties": {"density": {"bar": "met", "least_change_taken_as_resolved": "12%"}, "Young's modulus": {"bar": "missed, with an error in a change of 21% (23% among films), against a bar of 11% and 64% for predicting no change", "least_change_taken_as_resolved": "26%"}, "refractive index": {"bar": "missed, with an error in a change of 4.1% among films, against a bar of 3.5% and 19% for predicting no change", "least_change_taken_as_resolved": "7%"}, "dielectric constant κ": {"bar": "missed, with an error in a change of 37% (45% among films), against a bar of 15% and 90% for predicting no change", "least_change_taken_as_resolved": "57%"}, "Tauc gap": {"bar": "missed, with an error in a change of 23%, against a bar of 9% and 39% for predicting no change", "least_change_taken_as_resolved": "26%"}, "mean bond length": {"bar": "missed, with an error in a change of 2.7% among films, against a bar of 2% and 22% for predicting no change", "least_change_taken_as_resolved": "4%"}, "mean coordination number": {"bar": "missed, with an error in a change of 13% (15% among films), against a bar of 10% and 69% for predicting no change", "least_change_taken_as_resolved": "17%"}}}, "atoms_in_the_cell": {"Al": 10, "Hf": 17, "O": 67, "Si": 9}, "density_g_per_cm3": 6.086, "youngs_modulus_gpa": 122.181, "mean_coordination": 5.194, "mean_bond_length_angstrom": 1.952, "formation_energy_ev_per_atom": -3.378, "static_dielectric_constant": 11.327, "refractive_index": 1.843, "tauc_gap_ev": 5.841, "bulk_modulus_gpa": 97.342, "shear_modulus_gpa": 47.328, "electronic_dielectric_constant": 3.32, "hse06_gap_between_levels_at_gamma_ev": 5.141, "failures": [], "structure_from_the_learned_potential": {"cubic_cell_side_angstrom": 10.823, "positions_angstrom": {"Al": [[2.785, 3.958, 6.946], [4.615, 10.492, 8.767], [8.98, 3.794, 7.028], [10.794, 9.283, 6.229], [1.261, 0.448, 4.664], [8.758, 8.986, 1.711], [8.148, 4.464, 3.87], [0.272, 4.223, 9.229], [6.192, 2.291, 2.601], [5.149, 2.254, 10.21]], "Hf": [[0.359, 7.583, 0.083], [2.381, 10.662, 0.017], [10.218, 0.658, 10.284], [8.357, 3.439, 0.452], [5.867, 4.768, 8.633], [7.498, 6.72, 0.191], [0.217, 6.421, 7.351], [7.102, 0.073, 0.62], [7.465, 6.576, 6.288], [2.675, 6.147, 2.168], [6.621, 9.721, 6.252], [1.109, 2.634, 2.02], [4.197, 1.288, 6.043], [7.479, 1.197, 8.363], [5.707, 6.878, 3.39], [4.42, 10.447, 3.22], [3.938, 7.407, 10.486]], "O": [[8.671, 3.289, 5.282], [9.521, 5.474, 3.475], [9.064, 9.582, 5.789], [0.8, 0.082, 6.464], [2.234, 3.151, 0.414], [0.302, 6.076, 9.386], [10.203, 3.095, 10.204], [3.77, 9.375, 9.973], [6.54, 8.052, 5.162], [0.138, 9.925, 4.305], [0.765, 0.996, 0.885], [6.294, 2.209, 0.743], [8.974, 2.315, 7.875], [10.539, 4.409, 7.551], [4.403, 4.059, 7.519], [9.919, 7.781, 1.519], [2.091, 6.965, 3.861], [3.883, 1.061, 9.92], [2.042, 4.057, 8.809], [2.81, 5.665, 10.784], [0.562, 9.562, 10.407], [0.943, 1.834, 3.77], [9.436, 6.409, 6.291], [8.976, 7.733, 9.832], [10.401, 8.462, 7.82], [9.114, 10.573, 1.009], [5.576, 0.618, 7.447], [9.119, 5.413, 0.74], [3.004, 0.298, 4.7], [0.717, 5.833, 1.527], [6.23, 10.755, 9.691], [8.312, 1.513, 10.383], [4.492, 6.79, 1.561], [7.105, 6.557, 2.098], [10.203, 3.571, 1.941], [2.206, 7.895, 0.857], [4.333, 5.35, 3.65], [6.545, 2.197, 4.394], [7.677, 0.794, 6.289], [7.601, 3.498, 2.448], [1.937, 5.533, 6.29], [5.666, 6.438, 7.298], [5.372, 10.73, 5.057], [1.099, 0.862, 9.047], [8.939, 10.353, 8.873], [6.281, 2.684, 8.886], [2.335, 4.146, 2.93], [8.975, 0.923, 4.105], [7.7, 8.371, 7.603], [3.082, 10.759, 1.796], [4.496, 3.893, 10.148], [5.096, 9.007, 7.556], [6.98, 5.54, 4.626], [6.102, 0.406, 2.373], [7.262, 4.715, 10.258], [5.776, 6.679, 9.917], [3.404, 7.096, 8.499], [1.138, 7.898, 6.084], [2.217, 2.217, 6.89], [3.188, 0.055, 7.524], [3.753, 7.456, 5.873], [4.51, 2.715, 2.829], [7.574, 4.801, 7.423], [8.405, 9.3, 3.343], [7.23, 8.839, 0.781], [3.62, 3.245, 5.233], [4.726, 8.606, 3.284]], "Si": [[4.444, 7.514, 7.354], [2.907, 4.161, 10.227], [7.953, 1.788, 5.032], [8.954, 8.745, 8.572], [10.122, 5.247, 2.022], [3.754, 3.816, 3.716], [1.756, 0.832, 7.6], [2.3, 6.942, 5.421], [9.321, 10.16, 4.285]]}}, "structure_relaxed_by_dft": {"cubic_cell_side_angstrom": 10.809, "positions_angstrom": {"Al": [[2.794, 3.948, 6.921], [4.618, 10.468, 8.754], [8.981, 3.784, 7.016], [10.784, 9.266, 6.218], [1.262, 0.457, 4.664], [8.733, 8.965, 1.724], [8.128, 4.463, 3.865], [0.277, 4.219, 9.207], [6.179, 2.293, 2.596], [5.15, 2.261, 10.197]], "Hf": [[0.346, 7.569, 0.078], [2.383, 10.665, 0.016], [10.211, 0.641, 10.28], [8.351, 3.428, 0.449], [5.87, 4.761, 8.623], [7.487, 6.713, 0.193], [0.218, 6.416, 7.332], [7.094, 0.074, 0.622], [7.451, 6.561, 6.272], [2.664, 6.145, 2.161], [6.619, 9.704, 6.241], [1.095, 2.632, 2.015], [4.212, 1.305, 6.053], [7.478, 1.192, 8.361], [5.694, 6.871, 3.388], [4.418, 10.451, 3.232], [3.921, 7.391, 10.472]], "O": [[8.648, 3.296, 5.275], [9.502, 5.469, 3.475], [9.053, 9.583, 5.79], [0.81, 0.073, 6.46], [2.256, 3.115, 0.417], [0.301, 6.071, 9.365], [10.202, 3.096, 10.192], [3.757, 9.362, 9.955], [6.519, 8.038, 5.153], [0.14, 9.92, 4.296], [0.764, 0.987, 0.892], [6.293, 2.208, 0.742], [8.982, 2.307, 7.87], [10.541, 4.405, 7.526], [4.422, 3.988, 7.497], [9.891, 7.759, 1.52], [2.072, 6.963, 3.85], [3.892, 1.063, 9.902], [2.051, 4.052, 8.794], [2.801, 5.649, 10.777], [0.559, 9.545, 10.39], [0.934, 1.842, 3.769], [9.422, 6.411, 6.266], [8.968, 7.72, 9.822], [10.386, 8.447, 7.809], [9.105, 10.545, 1.018], [5.584, 0.621, 7.448], [9.097, 5.413, 0.735], [3.005, 0.321, 4.702], [0.71, 5.824, 1.515], [6.224, 10.72, 9.681], [8.305, 1.5, 10.377], [4.49, 6.777, 1.562], [7.103, 6.56, 2.104], [10.171, 3.568, 1.926], [2.202, 7.879, 0.852], [4.312, 5.348, 3.652], [6.51, 2.206, 4.399], [7.671, 0.805, 6.285], [7.586, 3.491, 2.451], [1.949, 5.525, 6.275], [5.65, 6.417, 7.287], [5.37, 10.724, 5.06], [1.113, 0.848, 9.045], [8.921, 10.336, 8.869], [6.298, 2.685, 8.892], [2.319, 4.141, 2.915], [8.942, 0.928, 4.084], [7.686, 8.347, 7.589], [3.097, 10.781, 1.79], [4.503, 3.9, 10.133], [5.094, 8.995, 7.55], [6.948, 5.521, 4.619], [6.107, 0.413, 2.383], [7.261, 4.711, 10.238], [5.76, 6.662, 9.906], [3.392, 7.079, 8.484], [1.145, 7.893, 6.081], [2.207, 2.217, 6.88], [3.202, 0.063, 7.516], [3.754, 7.458, 5.856], [4.495, 2.716, 2.816], [7.587, 4.801, 7.425], [8.381, 9.279, 3.355], [7.215, 8.825, 0.779], [3.595, 3.247, 5.222], [4.713, 8.607, 3.275]], "Si": [[4.439, 7.505, 7.342], [2.908, 4.145, 10.216], [7.929, 1.796, 5.023], [8.938, 8.731, 8.558], [10.099, 5.252, 2.018], [3.735, 3.814, 3.706], [1.761, 0.828, 7.593], [2.3, 6.935, 5.408], [9.306, 10.155, 4.278]]}}, "run_times": ["melt and quench on the learned potential PET-MAD-S 1.6 (with VASP's single points, to correct its pressure), 6 runs (100 to 103 atoms): 4,401 to 7,474 s each on 4 vCPUs (AMD EPYC, Intel Xeon).", "r²SCAN+rVV10 relaxation in VASP, 6 runs (100 to 103 atoms): 215 to 865 s each on 16 vCPUs (AMD EPYC, Intel Xeon).", "r²SCAN response to a field in VASP, 4 runs (100 to 103 atoms): 616 to 1,407 s each on 16 vCPUs (Intel Xeon).", "r²SCAN+rVV10 force constants in VASP, 4 runs (100 to 103 atoms): 486 to 785 s each on 16 vCPUs (AMD EPYC, Intel Xeon).", "r²SCAN+rVV10 elastic constants in VASP, 6 runs (100 to 103 atoms): 733 to 3,437 s each on 16 vCPUs (AMD EPYC).", "HSE06 levels in VASP, 4 runs (100 to 103 atoms): 182 to 213 s each on 16 vCPUs (AMD EPYC, Intel Xeon).", "r²SCAN optical spectrum in VASP, 4 runs (100 to 103 atoms): 485 to 897 s each on 16 vCPUs (AMD EPYC, Intel Xeon)."]}